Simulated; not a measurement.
{"step": "SiCl2N(CH3)2* → SiClN(CH3)2* + Cl*", "face": "TiSi(210)", "about": "Part of a network of reactions for the thermal atomic layer deposition of TiSi on itself. The slab was cut from the crystal at rev-vdW-DF2's lattice (a = 6.520, b = 3.632, c = 4.994 Å), and is 8.2 Å thick, with its lowest 56% of atoms held and Si outermost. In rev-vdW-DF2 it had the lowest surface energy of 38 endings of 9 low-index faces that aren't polar, each in its smallest cell, at chemical potentials midway between those of the film's equilibria with its two neighbouring solids. In rev-vdW-DF2's tests of this slab with Cl, CO and an adatom, a finer k-mesh than the energies' moved an energy of adsorption by up to 0.005 eV (0.3%), a wider cell (where the site was the same) by 0.006 eV (0.4%), and more held layers by 0.03 eV (1.6%), where the percentages are of those energies' mean size.", "method": "Plane-wave PAW DFT in our DFT code. rev-vdW-DF2 made the structures and vibrations, from starts that learned potentials proposed, and r²SCAN+rVV10, optB88-vdW and RPBE are single points on those structures. optB88-vdW is close kin to rev-vdW-DF2, so their agreement shows little, and RPBE has no dispersion, so it binds large fragments too weakly. A star marks what is adsorbed. Each fragment is alone in its cell on a clean face, where a film that grows is crowded and rough. Energies are electronic, with no zero-point energy unless they say so. The slab is Ti32Si32, with its lowest 36 atoms held, in a cell of 0.97 nm² by 27.5 Å, with a dipole correction. Its k-mesh is 2×2 shifted for structures and 3×3 shifted for energies, which are extrapolated from a Gaussian smearing of 0.2 eV. Each energy had a search for lower electronic states. rev-vdW-DF2's also tested for a magnet, and the other methods have spin only where it found one. Wavenumbers are with the slab held still, so by the reduced mass the stretch of a bond to one of its atoms is too low, by up to about half where that atom is much the lighter. Reactants and products are each at their lowest found, and apart, from runs that aren't among those timed here. Atoms count as bonded within 1.22 times the sum of their covalent radii plus 0.1 Å, and hollows of different stacking aren't told apart.", "search": "The learned potential PET-MAD began 18 scans and 40 guesses with the bonds half made, and refined the lowest, which it also tried at 24 other places. Another learned potential climbed from 32 copies of the lowest tops. DFT tried 3 of the lowest paths, and a lower one may exist. Moves between sites and conformers are taken to be faster than the step. One calculator jumped between all these structures, which is the likely cause of any warning on its trajectory's energy.", "known_errors": ["Against 15 barriers of small molecules on Ru, Rh, Ir and NiAl, derived from measurements (three are those of functionals that match molecular beams, one of them RPBE), the mean absolute error was 0.41 eV (46% of the mean size) in rev-vdW-DF2, 0.50 (55%) in r²SCAN+rVV10, 0.35 (39%) in optB88-vdW and 0.16 (18%) in RPBE. On average rev-vdW-DF2 put the 7 from the gas 0.56 eV (77%) too low, the 5 splittings on the surface 0.29 eV (31%) too low and the 3 recombinations 0.28 eV (22%) too high. In rev-vdW-DF2, 29 differences between them of over 0.2 eV (0.87 on average) were 58% off, and 86% had the right sign. So rev-vdW-DF2 missed our pass mark (0.2 eV and 25%, with differences under 50% off and 85% right in sign). RPBE met it. Trends between faces are barely tested. No measured case had a halogen, a precursor or a large ligand, or was on Mo or a silicide.", "A random 162 steps were searched again on PET-MAD alone, about three times as hard and from another seed. In rev-vdW-DF2 its top was over 0.1 eV lower (about 14% of a typical barrier) in 24, and that much higher in 11. Only 10 of the lower ones were converged saddles that lead to the products, and those were at most 0.5 eV lower.", "As a test of the program alone, VASP made r²SCAN+rVV10 single points on the same structures for 1099 steps of smaller fragments without spin. Its barriers differed from our DFT code's by a mean 0.004 eV (0.6% of their mean size), and by at most 0.03."], "outcome": "The top is a saddle that was converged on DFT's forces, with a negative curvature along its mode. DFT relaxations from its two sides gave the structures before and after it. Those could stop at 0.05 eV/Å, so either may be a shelf and no true minimum.", "top_above_the_reactants_eV": {"rev-vdW-DF2": 0.03, "r²SCAN+rVV10": 0.06, "optB88-vdW": 0.02, "RPBE": 0.03, "range": "0.04 eV, of values near zero (0.04 eV without RPBE)"}, "reaction_energy_eV": {"rev-vdW-DF2": -0.15, "r²SCAN+rVV10": -0.17, "optB88-vdW": -0.17, "RPBE": -0.32, "range": "0.17 eV, 84% of their mean size (0.02 eV without RPBE)", "signs": "agree"}, "rates": {"about": "By transition-state theory, at kT/h over the highest in free energy of the top and the two sides, with no tunnelling, diffusion or count of equivalent paths. Where two fragments meet, a constant is per site, and is to be multiplied by both coverages. The adsorbate's atoms vibrate harmonically on a rigid slab, with imaginary modes and those under 50 cm⁻¹ raised to that, which understates the entropy of what is loosely bound.", "°C": [200, 300, 400], "forward": {"rev-vdW-DF2_zero_point_change_to_the_top_eV": -0.01, "rev-vdW-DF2_prefactor_over_the_top_at_300_°C_per_s": "4.6e+12", "log10_rate_constant_per_s": {"rev-vdW-DF2": [12.5, 12.5, 12.5], "r²SCAN+rVV10": [12.1, 12.2, 12.3], "optB88-vdW": [12.6, 12.6, 12.6], "RPBE": [12.4, 12.5, 12.5], "range": [0.5, 0.4, 0.3], "range_without_RPBE": [0.5, 0.4, 0.3]}}, "backward": {"rev-vdW-DF2_zero_point_change_to_the_top_eV": 0.0, "rev-vdW-DF2_prefactor_over_the_top_at_300_°C_per_s": "1.3e+12", "log10_rate_constant_per_s": {"rev-vdW-DF2": [10.2, 10.6, 10.8], "r²SCAN+rVV10": [9.7, 10.1, 10.4], "optB88-vdW": [10.1, 10.5, 10.7], "RPBE": [8.4, 9.1, 9.5], "range": [1.8, 1.5, 1.3], "range_without_RPBE": [0.5, 0.5, 0.4]}}}, "in_rev-vdW-DF2": {"apart": {"SiCl2N(CH3)2*": "N to 1 Ti; Si to 2 Ti; Cl to 1 Ti", "SiClN(CH3)2*": "N to 1 Ti; Si to 1 Si and 2 Ti", "Cl*": "Cl to 1 Ti"}, "along_the_path": {"before": {"eV_against_the_top_on_the_structures_mesh": -0.03, "parting_Si10–Cl12_Å": 2.35, "bonded": "N to 1 Ti; Si to 2 Ti; Cl to 1 Ti"}, "top": {"eV_against_the_top_on_the_structures_mesh": 0.0, "parting_Si10–Cl12_Å": 2.65, "bonded": "N to 1 Ti; Si to 2 Ti; Cl to 1 Ti"}, "after": {"eV_against_the_top_on_the_structures_mesh": -0.33, "parting_Si10–Cl12_Å": 4.24, "bonded": "N to 1 Ti; Si to 1 Si and 2 Ti; Cl to 1 Ti"}}, "at_the_top": {"bonds_to_the_slab_Å": {"N5–Ti(s)": [2.28], "Si10–Ti(s)": [2.48, 2.94], "Cl12–Ti(s)": [2.45]}, "own_bonds_Å": {"C1–N5": 1.49, "N5–C6": 1.49, "N5–Si10": 1.85, "Si10–Cl11": 2.11, "Si10–Cl12": 2.65}, "bader_charge_e": -0.79, "bader_charges_e": {"C1": 0.28, "N5": -1.4, "C6": 0.29, "Si10": 1.31, "Cl11": -0.74, "Cl12": -0.64}, "work_function_eV": {"clean": 4.59, "with_it": 4.6}, "d_band_centre_of_the_bonded_atoms_when_clean_eV": 1.03, "largest_move_of_a_slab_atom_Å": 0.27, "wavenumbers_cm-1": "100i 51 69 88 102 150 153 183 190 201 229 244 295 312 386 439 494 552 885 994 1073 1084 1132 1200 1385 1412 1422 1428 1440 1445 2915 2923 2982 2985 3032 3036", "structure_Å": "C1 0.00 0.00 2.84; H2 0.71 0.77 2.52; H3 -1.02 0.41 2.77; H4 0.21 -0.26 3.89; N5 0.09 -1.21 1.98; C6 -0.80 -2.23 2.59; H7 -1.82 -1.82 2.66; H8 -0.45 -2.50 3.60; H9 -0.84 -3.14 1.98; Si10 1.80 -1.75 1.52; Cl11 2.93 -1.22 3.23; Cl12 1.71 -4.31 2.19; Ti(s) -0.29 -0.60 -0.18; Ti(s) 2.56 -1.83 -0.83; Ti(s) 1.94 -4.95 -0.16"}}, "run_times": ["a search for a fragment's poses with the learned potential PET-MAD (76 atoms): 428 s on 16 vCPUs (AMD EPYC).", "a search for a step's saddles with the learned potential PET-MAD (76 atoms): 550 s on 16 vCPUs (Intel Xeon).", "rev-vdW-DF2 search for a saddle and its ends in our DFT code, with the learned potential PET-MAD choosing the steps (76 atoms): 515 s on 16 vCPUs (AMD EPYC).", "rev-vdW-DF2 relaxation of a slab in our DFT code (64 atoms): 52 s on 16 vCPUs (Intel Xeon).", "rev-vdW-DF2 single point on a slab in our DFT code, with a search for lower electronic states, 3 runs (64 to 76 atoms): 33 to 737 s each on 16 vCPUs (AMD EPYC, Intel Xeon).", "r²SCAN+rVV10 single point on a slab in our DFT code, with a search for lower electronic states, 2 runs (64 to 76 atoms): 89 to 144 s each on 16 vCPUs (AMD EPYC).", "optB88-vdW single point on a slab in our DFT code, with a search for lower electronic states, 2 runs (64 to 76 atoms): 41 to 43 s each on 16 vCPUs (AMD EPYC, Intel Xeon).", "RPBE single point on a slab in our DFT code, with a search for lower electronic states, 2 runs (64 to 76 atoms): 33 to 38 s each on 16 vCPUs (AMD EPYC).", "searches for saddles and their ends with a learned potential, and not DFT (76 atoms): 24 s on one shared H100.", "rev-vdW-DF2 force constants of an adsorbate by finite differences in our DFT code, 2 runs (76 atoms): 479 to 829 s each on 16 vCPUs (AMD EPYC, Intel Xeon)."]}